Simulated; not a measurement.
{"formula": "Ca3Pt3Cu", "space_group": "Cmcm", "property": "orbital make-up of the electronic states", "method": {"name": "r²SCAN, with Löwdin's projections of the states", "program": "our DFT code", "known_error": "In our tests on 61 crystals, our DFT code and VASP agreed within 0.05 eV on a centre and 1 point on a share nine times in ten, but another choice of orbitals often changes a share by 10 to 60% of itself, and typically moves a centre by 0.1 eV, or by 0.3 for an early metal's d and 0.7 for a metal's p."}, "notes": ["Our DFT code projects the states on free atoms' orbitals, made orthogonal by Löwdin's method, and our own script averages over energy, so counts and shares are approximate.", "A shell's centre is the mean energy of the middle 80% of its filled states, over all its element's atoms, and its marks are the means around their 10% and 90% points. Its count includes its share of the bonds, so a formally empty shell has one too.", "Energies are from the Fermi level, and states are counted down to −12 eV. A shell may have gaps between its marks, so its centre is a mean and needn't be a level. Weight in a distant band can pull a mark far out, and the centre too.", "Densities of states are of both spins, and are converged to about 5%, except beside narrow peaks and in dips. Those at the Fermi level are averaged over about 0.1 eV, so beside a steep edge they take in its tail.", "The empty d shell of Ca is projected on for the shares, and not for the counts.", "The d shell of Ca is wide enough to take in part of the neighbours' states, so its weight at the Fermi level can be too high.", "These states are calculated without spin–orbit coupling, which would split Pt 5d."], "caution": "Some of these results are doubtful; see the notes after them.", "values": {"filled_shells": {"Pt 5d": {"electrons_per_atom": 9.4, "centre_eV": -3.08, "lower_mark_eV": -4.4, "upper_mark_eV": -1.4}, "Cu 3d": {"electrons_per_atom": 9.8, "centre_eV": -2.54, "lower_mark_eV": -3.9, "upper_mark_eV": -1.4}}, "states_at_the_fermi_level_per_eV_per_atom": 0.38, "mean_states_per_eV_per_atom_in_ranges_from_the_fermi_level": {"−1.5 to 0 eV": 0.53, "−0.3 to 0 eV": 0.4, "0 to 0.3 eV": 0.37, "0 to 1.5 eV": 0.46}, "shares_at_the_fermi_level_percent": {"Ca 3d": 27, "Pt 5d": 25, "Cu 3d": 5, "the rest": 43}, "states_at_the_fermi_level_per_eV_per_atom_of_its_element": {"Ca 3d": 0.24, "Pt 5d": 0.22, "Cu 3d": 0.13}}, "structure": {"cell": {"a": 4.238, "b": 10.216, "c": 13.78}, "sites": [["Ca", "4c", 0, 0.0035, 0.25], ["Ca", "8f", 0, 0.2862, 0.103], ["Pt", "4c", 0, 0.71, 0.25], ["Pt", "8f", 0, 0.4231, 0.584], ["Cu", "4a", 0, 0, 0]], "relaxed_in": "r²SCAN", "starting_structure": "a calculated one from the Alexandria database"}, "ground_state": {"method": "r²SCAN", "program": "our DFT code", "energy_above_hull_meV_per_atom": 17, "magnetic_order": "none"}, "notes_on_the_results": {"notes": ["Within 1.5 eV of the Fermi level the density of states, per eV and atom and averaged over about 0.1 eV, is highest (0.95) at the lower end of that range. Within 1.5 eV of the Fermi level it is lowest (0.34) at +0.55 eV.", "The rest of the states lies in shells that aren't named, such as most elements' outer s, or in no orbital, as between the atoms. At the Fermi level it is so large that the named shells are a poor description. Most metals' empty p shells aren't projected on, so their neighbours' counts and shares take in part of that weight."]}, "run_times": {"this_property": ["Our DFT code, r²SCAN single point with density of states, 2 runs (14 atoms, 243 k-points, 1,445-point k-mesh for the density of states): 50 to 61 s each on 16 vCPUs (AMD EPYC).", "Of these, the runs added for the analysis of the shells (methods run: r²SCAN) used 13 vCPU-minutes.", "Of these, the runs added for the analysis of the Fermi level (methods run: r²SCAN) used 16 vCPU-minutes.", "A calculation may also rest on runs that weren't added for it."]}}